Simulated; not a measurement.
{"formula": "CaIn2S4", "space_group": "Cmcm", "property": "Bader charges", "method": {"name": "r²SCAN, with Bader's analysis of the density", "program": "our DFT code", "known_error": "In our tests on over 100 crystals, our DFT code's and VASP's mean charges of an element differed by 0.01 e in the median, and by about 0.3 e at most, in perchlorates, where our DFT code's match a calculation with all the electrons."}, "notes": ["A Bader charge is not an oxidation state: in a salt it's usually smaller, and in an alloy it also counts how the atoms share the space.", "Our own script averages the atoms' charges, and gives any maximum of the density on a bond between two like atoms of a non-metal or metalloid to those atoms.", "The remaining notes are on the crystal's structure and ground state.", "The gap in r²SCAN is typically 20 to 30% too narrow, by our tests."], "values": {"mean_charges_e": {"Ca": 1.55, "In": 1.45, "S": -1.11}, "mean_basin_volumes_Å3": {"Ca": 13.5, "In": 15.2, "S": 27.0}}, "structure": {"cell": {"a": 3.851, "b": 12.667, "c": 12.472}, "sites": [["Ca", "4c", 0, 0.1068, 0.25], ["In", "8f", 0, 0.3623, 0.069], ["S", "4a", 0, 0, 0], ["S", "4c", 0, 0.4503, 0.25], ["S", "8f", 0, 0.2773, 0.6156]], "relaxed_in": "r²SCAN", "starting_structure": "a calculated one from the Alexandria database"}, "ground_state": {"method": "r²SCAN", "program": "our DFT code", "energy_above_hull_meV_per_atom": 27, "magnetic_order": "none"}, "run_times": {"this_property": ["Our DFT code, r²SCAN single point with Bader charges (14 atoms, 180 k-points): 24 s on 4 vCPUs (AMD EPYC)."]}}